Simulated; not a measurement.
{"formula": "Ga2Se3", "space_group": "C2/m", "property": "electronic permittivity and Born charges", "method": {"name": "HSE06 perturbation theory, with the ions held, on the structure from r²SCAN+rVV10", "program": "dft", "known_error": "In our tests of HSE06 on 19 crystals without moments, the electronic permittivity was typically 2% from the measured one, and at worst 35% too low."}, "notes": ["The structure's stability wasn't tested in HSE06.", "The remaining notes are on the crystal's structure and ground state.", "The gap in r²SCAN+rVV10 is typically 20 to 30% too narrow, by our tests."], "caution": "Some of these results are doubtful; see the notes after them.", "structure": {"cell": {"a": 13.476, "b": 3.69, "c": 10.163, "beta": 97.5}, "sites": [["Ga", "4i", 0.1668, 0, 0.414], ["Ga", "4i", 0.3253, 0, 0.9329], ["Se", "4i", 0.1393, 0, 0.9119], ["Se", "4i", 0.3479, 0, 0.4128], ["Se", "4i", 0.4089, 0, 0.7447]], "relaxed_in": "r²SCAN+rVV10", "starting_structure": "a calculated one from the Open Quantum Materials Database"}, "values": {"electronic_permittivity": null, "refractive_index": null, "principal_refractive_indices": null, "birefringence": null, "reflectance_below_the_gap": null, "electronic_polarisability_Å3_per_formula_unit": null, "electronic_permittivity_tensor": null, "born_charges_e": null}, "ground_state": {"method": "r²SCAN+rVV10", "program": "dft", "energy_above_hull_meV_per_atom": 91, "magnetic_order": "none"}, "notes_on_the_results": {"notes": ["The numbers that follow are only as calculated, and are too unsure to count as results. The response to a field didn't converge with the k-points of our usual mesh, and a run on a finer one gave no result.", "Electronic permittivity ε∞, with the ions held: 6.92 along b, and from 4.74 to 6.70 in the plane of a and c, with a mean of 6.12. Well below the gap and above the vibrations, the mean gives a refractive index of 2.474, and the birefringence is 0.454. Light that passes straight through the layers has indices of 2.583 and 2.631, which differ by 0.048.", "Born charges in e, as means over directions: Ga1 +2.79 (principal values +1.05, +3.06 and +4.25), Ga2 +2.24 (principal values +1.07, +2.69 and +2.95), Se1 −1.47 (principal values −2.19, −1.46 and −0.75), Se2 −1.79 (principal values −2.44, −1.88 and −1.04), Se3 −1.77 (principal values −2.38, −2.31 and −0.62).", "The remaining notes are on the crystal's structure and ground state.", "The crystal lies 91 meV per atom above another structure of this formula, a measured one (COD 2020137) in space group Cc."]}, "run_times": {"this_property": ["HSE06 single point (10 atoms, 25 k-points): 65 s on 16 vCPUs (AMD EPYC).", "HSE06 DFPT permittivity and Born charges with their ground state (10 atoms, 25 k-points): 16 min on 16 vCPUs (AMD EPYC).", "r²SCAN DFPT permittivity and Born charges with their ground state, 2 runs (10 atoms): 88 s (25 k-points) and 12 min (81 k-points, 864-point k-mesh for the field's response in a reduced basis) on 16 vCPUs.", "HSE06 DFPT permittivity and Born charges with their ground state, unfinished (10 atoms, 96 k-points): 5.0 h on 16 vCPUs (Intel Xeon).", "Together these used 88 vCPU-hours."]}}